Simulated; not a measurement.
{"formula": "In2USnO8", "space_group": "Cmmm", "property": "spin–orbit splittings at the band edges", "method": {"name": "r²SCAN with spin–orbit coupling", "program": "dft", "known_error": "In our tests on 11 semiconductors with no atom heavier than tellurium, r²SCAN's split-off energies were typically 5% under the measured ones (in Carrier and Wei, arXiv:cond-mat/0403409), while its gaps are usually too narrow, and its spin splittings have had only one test against measurement (Sakano et al., arXiv:1205.3005)."}, "notes": ["The bands, and so the gap, were made self-consistent with spin–orbit coupling, with no atom moved.", "The crystal has an inversion, which with time reversal keeps every level twofold, so no band's spins are split.", "Coordinates of k are in the reciprocal axes of the conventional cell.", "The remaining notes are on the crystal's structure and ground state.", "Where empty 5f levels set the gap, that in r²SCAN can be far narrower than a hybrid functional's, and we haven't tested it against measurement.", "With spin–orbit coupling a gap in r²SCAN is usually too narrow, so it needn't be nearer the real one than the gap without."], "structure": {"cell": {"a": 6.782, "b": 6.997, "c": 6.653}, "sites": [["In", "4k", 0, 0, 0.2596], ["U", "2b", 0.5, 0, 0], ["Sn", "2c", 0.5, 0, 0.5], ["O", "4g", 0.1989, 0, 0], ["O", "4h", 0.2054, 0, 0.5], ["O", "8n", 0, 0.3116, 0.2488]], "relaxed_in": "r²SCAN", "starting_structure": "a calculated one from the Alexandria database"}, "values": {"r²SCAN_gap_without_the_coupling_eV": 1.98, "r²SCAN_gap_with_the_coupling_eV": 1.83, "valence_top_at": "near k = (0, 0.22, 0)", "conduction_bottom_at": "zone-boundary point k = (0, 1, 0.5)", "valence_spin_splitting_meV": 0, "valence_spin_splitting_coefficient_α_eV_Å": 0, "conduction_spin_splitting_meV": 0, "conduction_spin_splitting_coefficient_α_eV_Å": 0}, "ground_state": {"method": "r²SCAN", "program": "dft", "energy_above_hull_meV_per_atom": 34, "magnetic_order": "none"}, "notes_on_the_results": {"notes": ["Without the coupling, neither edge is a threefold level that lies clear of the other bands, so no split-off energy is given."]}, "run_times": {"this_property": ["r²SCAN+SOC single point with band energies (12 atoms, 72 k-points, with a search for the band edges over many further k-points): 14 s on 16 vCPUs (Intel Xeon)."]}}